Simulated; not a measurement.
{"series": "ZrO2 with 2 Ga on cation sites and 1 anion vacancy, in a cell of 32 formula units, as a (111) film", "what_changes": "the strain", "about": "These values are gathered from the members' own records, and the series may have further members that aren't given here. A pair of members is compared in the methods that have both. The methods disagree on it if two put it in opposite orders, each by more than any stated margin, and it's otherwise too close to tell if one is within that margin. Signs are counted likewise. A percentage is null where the mean size is within the margin. Agreement between methods doesn't show that they're right.", "quantities": [{"quantity": "the monoclinic (P2₁/c) phase's energy over that of the polar phase in the film's named orientation, in meV per formula unit"}, {"quantity": "the tetragonal (P4₂/nmc) phase's energy over that of the polar phase in the film's named orientation, in meV per formula unit"}, {"quantity": "the best-oriented polar phase's energy over that of the polar phase in the film's named orientation, in meV per formula unit"}, {"quantity": "the polar phase's gap, in eV", "methods_and_checks": ["DFT, from structures that the learned potential PET-MAD proposed. Each semilocal functional has its own relaxations, and any other method is a single point on those of r²SCAN+rVV10. A film is a bulk cell, strained from its own composition's stress-free polar phase. The gap counts a defect's level. The nearest checks against measurements follow. The HSE06 gap, against a film of Hf0.5Zr0.5O2: 6% too high on 1 value (mark 10%). This met our marks."], "agreement": {"margin": 0.03, "all methods": {"on_each_pair's_order": {"agree": 5, "disagree": 0, "too_close_to_tell": 5}}, "HSE06 against r²SCAN+rVV10": {"on_each_pair's_order": {"agree": 6, "disagree": 0, "too_close_to_tell": 4}, "mean_difference": 1.12, "mean_absolute_difference_as_percent_of_the_mean_size": 28.0}, "r²SCAN against r²SCAN+rVV10": {"on_each_pair's_order": {"agree": 4, "disagree": 0, "too_close_to_tell": 2}, "mean_difference": 0.0325, "mean_absolute_difference_as_percent_of_the_mean_size": 0.8}, "PBEsol against r²SCAN+rVV10": {"on_each_pair's_order": {"agree": 5, "disagree": 0, "too_close_to_tell": 1}, "mean_difference": -0.44, "mean_absolute_difference_as_percent_of_the_mean_size": 11.0}, "LDA against r²SCAN+rVV10": {"on_each_pair's_order": {"agree": 5, "disagree": 0, "too_close_to_tell": 1}, "mean_difference": -0.43, "mean_absolute_difference_as_percent_of_the_mean_size": 10.7}}}, {"quantity": "the barrier to uniform reversal across the cation planes, in meV per formula unit"}, {"quantity": "the barrier on the lowest free path found, in meV per formula unit"}, {"quantity": "the polarisation that reverses across the cation planes, in μC/cm²", "methods_and_checks": ["DFT, from structures that the learned potential PET-MAD proposed. Each semilocal functional has its own relaxations, and any other method is a single point on those of r²SCAN+rVV10. A film is a bulk cell, strained from its own composition's stress-free polar phase. The nearest checks against measurements follow, for r²SCAN+rVV10. The polarisation by the tetragonal route, against spontaneous ones inferred from Y-doped HfO2 films: 12% off on 3 values (mark 20%). This met our marks. That polarisation, against √3 times the remanent one of (111) HfO2 films with Ce, Y or Zr: 2.1 times as large on 5 values (mark 20%); the changes are 46% off; 2 of 2 go the right way. This missed our marks. A remanent value counts only the part of a film that is polar and switches."]}]}